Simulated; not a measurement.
{"formula": "CaIn2Sb2", "space_group": "P6_3/mmc", "property": "orbital make-up of the electronic states", "method": {"name": "r²SCAN+rVV10, with Löwdin's projections of the states", "program": "our DFT code", "known_error": "In our tests on 61 crystals, our DFT code and VASP agreed within 0.05 eV on a centre and 1 point on a share nine times in ten, but another choice of orbitals often changes a share by 10 to 60% of itself, and typically moves a centre by 0.1 eV, or by 0.3 for an early metal's d and 0.7 for a metal's p."}, "notes": ["Our DFT code projects the states on free atoms' orbitals, made orthogonal by Löwdin's method, and our own script averages over energy, so counts and shares are approximate.", "A shell's centre is the mean energy of the middle 80% of its filled states, over all its element's atoms, and its marks are the means around their 10% and 90% points. Its count includes its share of the bonds, so a formally empty shell has one too.", "Energies are from the Fermi level, and states are counted down to −17 eV. A shell may have gaps between its marks, so its centre is a mean and needn't be a level. Weight in a distant band can pull a mark far out, and the centre too.", "Densities of states are of both spins, and are converged to about 5%, except beside narrow peaks and in dips. Those at the Fermi level are averaged over about 0.1 eV, so beside a steep edge they take in its tail.", "The rest of the states lies in shells that aren't named, such as most elements' outer s, or in no orbital, as between the atoms. Most metals' empty p shells aren't projected on, so their neighbours' counts and shares take in part of that weight.", "The empty d shell of Ca is projected on for the shares, and not for the counts.", "The d shell of Ca is wide enough to take in part of the neighbours' states, so its weight at the Fermi level can be too high.", "These states are calculated without spin–orbit coupling, which would split In 5p and Sb 5p."], "structure": {"cell": {"a": 4.46, "c": 18.406}, "sites": [["Ca", "2a", 0, 0, 0], ["In", "4f", "1/3", "2/3", 0.1743], ["Sb", "4f", "1/3", "2/3", 0.6054]], "relaxed_in": "r²SCAN+rVV10", "starting_structure": "a calculated one, made by putting other elements into a structure from the Materials Project or the Crystallography Open Database and relaxing it with the learned potential PET-OMat"}, "values": {"filled_shells": {"In 5s": {"electrons_per_atom": 1.1, "centre_eV": -6.35, "lower_mark_eV": -10.4, "upper_mark_eV": -3.2}, "In 5p": {"electrons_per_atom": 1.9, "centre_eV": null, "lower_mark_eV": null, "upper_mark_eV": -1.7}, "Sb 5s": {"electrons_per_atom": 1.6, "centre_eV": -9.86, "lower_mark_eV": -10.8, "upper_mark_eV": -6.3}, "Sb 5p": {"electrons_per_atom": 4.0, "centre_eV": -2.93, "lower_mark_eV": -5.8, "upper_mark_eV": -1.5}}, "states_at_the_fermi_level_per_eV_per_atom": 0.033, "mean_states_per_eV_per_atom_in_ranges_from_the_fermi_level": {"−1.5 to 0 eV": 0.14, "−0.3 to 0 eV": 0.022, "0 to 0.3 eV": 0.044, "0 to 1.5 eV": 0.46}, "shares_at_the_fermi_level_percent": {"Sb 5p": 34, "In 5s": 31, "In 5p": 8, "Ca 3d": 5, "Sb 5s": 3, "the rest": 18}, "states_at_the_fermi_level_per_eV_per_atom_of_its_element": {"Ca 3d": 0.009, "In 5s": 0.026, "In 5p": 0.007, "Sb 5s": 0.003, "Sb 5p": 0.028}}, "ground_state": {"method": "r²SCAN+rVV10", "program": "our DFT code", "energy_above_hull_meV_per_atom": 0, "magnetic_order": "none"}, "notes_on_the_results": {"notes": ["Part of In 5p lies far down, among the s bands, which pull its lower mark down to −10.1 eV, and can pull its centre too, which comes out at −4.08 eV, so neither is given as a value.", "Within 1.5 eV of the Fermi level the density of states, per eV and atom and averaged over about 0.1 eV, is highest (1.05) at +1.05 eV. Within 1.5 eV of the Fermi level it is lowest (0.020) at −0.10 eV."]}, "run_times": {"this_property": ["Our DFT code, r²SCAN+rVV10 single point with density of states, 2 runs (10 atoms, 243 k-points, 1,156-point k-mesh for the density of states): 19 to 23 s each on 16 vCPUs (AMD EPYC).", "Of these, the runs added for the analysis of the shells (methods run: r²SCAN+rVV10) used 6.1 vCPU-minutes.", "Of these, the runs added for the analysis of the Fermi level (methods run: r²SCAN+rVV10) used 5.1 vCPU-minutes.", "A calculation may also rest on runs that weren't added for it."]}}